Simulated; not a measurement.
{"formula": "RbOsCl6", "space_group": "R-3m", "property": "effective masses", "method": {"name": "r²SCAN+rVV10 without spin–orbit coupling or phonons, as the bare bands' conductivity masses, averaged over each edge's carriers at 300 K", "program": "The DFT code and BoltzTraP2 26.3.1"}, "notes": ["A carrier's mass is the harmonic mean over directions.", "The distance to the next band is the least at one k-point, among the states within 0.1 eV of the edge.", "Spin–orbit coupling on its heavy atoms can change the masses markedly.", "The moments are held in their order, which a real crystal may have lost at 300 K. Another order, even of nearly the same energy, can halve or double a heavy mass.", "The remaining notes are on the crystal's structure and ground state.", "Without a U, the gap in r²SCAN+rVV10 of a compound with moments on an open d shell can be several times too narrow.", "With spin–orbit coupling a gap in r²SCAN+rVV10 is usually too narrow, so it needn't be nearer the real one than the gap without.", "The magnetic orders were compared without spin–orbit coupling, which is strong on Os, and can change which is lowest.", "r²SCAN+rVV10 can choose the wrong magnetic order, or give one to a crystal that really has none."], "caution": "Some of these results are doubtful; see the notes after them.", "values": {"electron_mass_mₑ": 29, "electron_masses_by_direction_mₑ": {"in the ab plane": 30, "along c": 28}, "electron_density_of_states_mass_mₑ": 15, "effective_density_of_conduction_states_at_300_K_per_cm3": 1.5e+21, "distance_to_the_next_conduction_band_of_its_spin_eV": 0.04, "hole_mass_mₑ": 8.2, "hole_masses_by_direction_mₑ": {"in the ab plane": 6.3, "along c": 21}, "hole_density_of_states_mass_mₑ": 13, "effective_density_of_valence_states_at_300_K_per_cm3": 1.1e+21, "distance_to_the_next_valence_band_of_its_spin_eV": 0.0}, "structure": {"cell": {"a": 9.405, "c": 8.381}, "sites": [["Rb", "3a", 0, 0, 0], ["Os", "3b", 0, 0, 0.5], ["Cl", "18h", 0.1152, 0.8848, 0.6598]], "relaxed_in": "r²SCAN+rVV10", "starting_structure": "a calculated one, made by putting other elements into a structure from the Materials Project or the Crystallography Open Database and relaxing it with the learned potential PET-OMat"}, "ground_state": {"method": "r²SCAN+rVV10", "program": "dft", "energy_above_hull_meV_per_atom": 24, "magnetic_order": "antiferromagnetic"}, "notes_on_the_results": {"notes": ["The gap of these bands, 1.29 eV, is well under HSE06's, 2.19, so their edges may be other states than the real ones, or have other shapes.", "The magnetic cell is twice as large as the crystal's primitive cell. That folds the bands, so the next band can be the same one, brought from another wavevector.", "The remaining notes are on the crystal's structure and ground state.", "The crystal lies 24 meV per atom above another structure of this formula, one built by analogy with a form of CsOsCl₆, in space group C2/c."], "on_the_method": {"known_error": "We have no test on magnets or on bands as narrow as its electrons' and holes', whose masses depend strongly on the functional, and whose real carriers often hop as small polarons."}}, "run_times": {"this_property": ["r²SCAN+rVV10 single point with band energies, 5 runs (16 atoms, 108 k-points, spin-polarised): from 13 s (bands at 26 k-points) to 79 s (bands at 320 k-points) on 16 vCPUs (Intel Xeon), summing to 3.6 min.", "BoltzTraP2, band interpolation and Boltzmann transport (16 atoms, 16 bands, 301 irreducible k-points): 5 s on 4 vCPUs (AMD EPYC).", "Together these used 58 vCPU-minutes."]}}